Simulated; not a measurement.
{"formula": "Bi4In2S9", "space_group": "P-3c1", "property": "point defect", "of": {"defect": "In vacancy"}, "method": {"name": "HSE06 supercell at one k-point, with the atoms held where r²SCAN+rVV10 left them after a search in PBEsol, and corrected for its size", "program": "VASP 6.6.1, with our DFT code for the band gap and the permittivities, and pydefect 0.10.1 for the correction"}, "notes": ["Charges from +3 to −3 were calculated, in a supercell of 90 atoms whose images lie 11.9 Å apart. There, at one mean-value k-point, away from Γ, VASP relaxed 47 defect structures with PBEsol, and then, with r²SCAN+rVV10, the best at each charge that the defect held. A relaxation stops, often at its first step in the second functional, once it is predicted to gain under 4 meV more in the first or 8 meV in the second, and that gain is counted. One that runs out of steps may have up to 50 meV left. The size correction (after Kumagai and Oba) uses a static permittivity of 36 to 42 by axis.", "At a charge of −1 or above, the vacancy's holes can bond the anions around it in many ways. So further starting structures brought those anions together, or moved one towards the empty site. The most promising new structures, if any, were also relaxed in r²SCAN+rVV10, and count where it finds them clearly lower. A still lower one isn't ruled out.", "Only the nearest neighbours are listed, so longer bonds may be left out.", "The remaining notes are on the crystal's structure and ground state.", "The ground state's band edges weren't searched for again with spin–orbit coupling, so its gap with that may be too wide. The ground state's two gaps alone don't show whether spin–orbit coupling has inverted the bands.", "Without spin–orbit coupling, the gap in r²SCAN+rVV10 of a compound of Pb, Bi or Po can be far wider than the real one, as it is in PbTe and Bi₂Te₃.", "With spin–orbit coupling a gap in r²SCAN+rVV10 is usually too narrow, unless the bands are inverted, so it needn't be nearer the real one than the gap without."], "values": {"host_band_gap_eV": 1.26, "stable_charges": [3, 1, -3], "transition_levels": [{"charges": "+3/+1", "above_valence_band_eV": 0.45, "below_conduction_band_eV": 0.81}, {"charges": "+1/-3", "above_valence_band_eV": 0.61, "below_conduction_band_eV": 0.65}]}, "structure": {"cell": {"a": 6.896, "c": 18.559}, "sites": [["Bi", "4d", "1/3", "2/3", 0.02], ["Bi", "4d", "1/3", "2/3", 0.3137], ["In", "4c", 0, 0, 0.1509], ["S", "6f", 0.2833, 0, 0.25], ["S", "12g", 0.0316, 0.348, 0.9142]], "relaxed_in": "r²SCAN+rVV10", "starting_structure": "a calculated one from the Alexandria database"}, "ground_state": {"method": "r²SCAN+rVV10", "program": "our DFT code", "energy_above_hull_meV_per_atom": 69, "magnetic_order": "none"}, "notes_on_the_results": {"notes": ["VASP then ran HSE06 on six of the defect's structures and on the perfect cell, with the atoms held. Those are the states that were stable in r²SCAN or might become so, and the hybrid hasn't tested any other charge. The valence-band top is the perfect cell's highest level, moved by r²SCAN's step from its k-point to the true top, and the gap of 1.3 eV is HSE06's by our DFT code. These values leave out spin–orbit coupling, which narrows the ground state's gap by 0.34 eV.", "As the Fermi level rises through the gap, the defect's charge goes from +3 to +1, then −3. (+3/+1) lies 0.45 eV above the valence-band top and 0.81 eV below the conduction-band bottom. It takes more than one electron at once (negative U), and there the charge +2 lies 0.26 eV higher. (+1/−3) lies 0.61 eV above the valence-band top and 0.65 eV below the conduction-band bottom. It takes more than one electron at once (negative U), and there the charge 0 lies 0.65 eV higher by a hydrogen-like estimate, −1 lies 0.36 eV higher and −2 lies 0.55 eV higher by a hydrogen-like estimate.", "Counting from the valence-band top, the study from r²SCAN+rVV10's energies, in the same gap, has (+3/+1) at 0.37 eV; (+1/−3) at 0.48 eV.", "At a charge of −3, its 6 nearest S (at first 2.60 to 2.68 Å away) move by under 0.05 Å on average. At a charge of +1, one In atom nearby moves 2.4 Å away from the site, and then has 6 S at 2.58 to 2.78 Å, and 3 atoms have between them formed 2 S–S bonds of 2.05 to 2.08 Å. At a charge of +3, one In atom nearby moves 2.4 Å away from the site, and then has 6 S at 2.58 to 2.76 Å, and 4 atoms have between them formed 3 S–S bonds of 2.06 Å."], "on_the_method": {"known_error": "This sort of defect wasn't checked systematically, but donors' levels deeper than 0.1 eV were 0.3 eV from measured ones on average, and anion vacancies' 0.5 eV."}}, "run_times": {"this_property": ["Our DFT code, r²SCAN single point (30 atoms, 36 k-points): 43 s on 4 vCPUs (Intel Xeon Platinum 8259CL).", "Our DFT code, r²SCAN single point (30 atoms, 72 k-points): 13 s on 16 vCPUs (AMD EPYC).", "Our DFT code, r²SCAN single point with band energies, 2 runs (30 atoms, 36 k-points): 11 s (bands at 4 k-points) and 26 s (bands at 48 k-points) on 16 vCPUs (AMD EPYC).", "Our DFT code, HSE06 single point (30 atoms, 36 k-points): 3.1 min on 32 vCPUs (AMD EPYC).", "Our DFT code, r²SCAN single point with band energies (30 atoms, 36 k-points, bands at 4 k-points): 18 s on 4 vCPUs (AMD EPYC 9R45).", "Our DFT code, r²SCAN DFPT Γ-point phonons, permittivity and Born charges with their ground state (30 atoms, 36 k-points, further k-points of its own for the field's response): 11 s on one H100 GPU.", "pydefect, finite-size charge corrections, 60 runs: 2 to 5 s each on 4 vCPUs, summing to 2.6 min.", "Its runs, timed or not, include those on the perfect crystal, and the semilocal search for the defect's structures."]}}